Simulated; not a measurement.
{"formula": "Nb21S8", "space_group": "I4/m", "property": "vacancy", "of": {"defect": "Nb vacancy", "site": ["Nb", "2a", 0, 0, 0], "charge": 0}, "method": {"name": "r²SCAN supercell, relaxed in a fixed cell", "program": "dft", "known_error": "In 25 pure metals the vacancy's energy was 0.3 eV from the measured one on average and up to 1.1 eV off; no alloy or metallic compound was checked, and of magnetic compounds only two oxides, whose O vacancies were 0.3 and 0.9 eV too high."}, "notes": ["It is in a supercell of 87 atoms that repeats every 10.1 Å.", "In the compound the chemical potential of Nb is at most its element's, and wherever it is lower, the vacancy costs less by as much.", "An element's sites are numbered in the order in which the structure lists them."], "structure": {"cell": {"a": 16.84, "c": 3.369}, "sites": [["Nb", "2a", 0, 0, 0], ["Nb", "8h", 0.0198, 0.2775, 0], ["Nb", "8h", 0.0816, 0.5497, 0], ["Nb", "8h", 0.1852, 0.3838, 0], ["Nb", "8h", 0.1909, 0.8015, 0], ["Nb", "8h", 0.3656, 0.4516, 0], ["S", "8h", 0.0643, 0.1371, 0], ["S", "8h", 0.2129, 0.6356, 0]], "relaxed_in": "r²SCAN", "starting_structure": "a calculated one from the Materials Project"}, "values": {"formation_energy_with_its_atom_put_in_its_element_eV": 0.86, "the_same_with_no_atom_moved_eV": 1.17, "element_as": "bcc Nb (space group Im-3m)", "change_of_net_moment_muB": 0.0}, "ground_state": {"method": "r²SCAN", "program": "dft", "energy_above_hull_meV_per_atom": 7, "magnetic_order": "none"}, "notes_on_the_results": {"notes": ["Of the sites that DFT relaxed, the cheapest is Nb1.", "Relaxing moves the nearest atoms: 4 S by 0.10 Å inwards on average; 8 Nb by 0.02 Å inwards on average.", "A learned potential (PET-OMat) gave DFT its first guesses, and found no other low minimum by pushing the atoms around this vacancy. Also relaxed: Nb6, 0.18 eV higher (its largest move is S's 0.09 Å); Nb5, 0.55 eV higher (its largest move is S's 0.13 Å). That comparison is only on the relaxation's coarser k-points. Further sites were relaxed only with that potential, which puts Nb2, Nb4 and Nb3 higher, though it can misrank them."]}, "run_times": {"this_property": ["The learned potential PET-OMat, relaxations of a supercell with a vacancy (86 atoms, 6 defect positions): 1.8 min on 16 vCPUs (AMD EPYC).", "r²SCAN relaxation in a fixed cell, 4 runs (3×3×3 k-mesh): from 49 s (87 atoms, 5 steps) to 3.0 min (86 atoms, 6 steps) on 16 vCPUs (AMD EPYC), summing to 8.0 min.", "r²SCAN single point, 12 runs: from 15 s (29 atoms, 81 k-points) to 4.3 min (86 atoms, 3×3×3 k-mesh, spin-polarised) on 16 vCPUs, summing to 27 min.", "Together these used 9.7 vCPU-hours.", "Its runs, timed or not, include those on the perfect crystal, but not any shared ones behind its element's energy."]}}